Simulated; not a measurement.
{"material": "amorphous B₅₇Ge₄₃ oxide", "family": "silicate glasses and oxynitrides", "design": {"base": "B", "second": "Ge", "second_percent": 43, "third": null, "third_percent": 0, "fourth": null, "fourth_percent": 0, "nitrogen": 0}, "nominal_atomic_percent": {"B": 20.99, "Ge": 15.84, "O": 63.17}, "method": "One cell of this glass, which learned potentials quenched from the melt and DFT then relaxed. One cell's values scatter about the glass's. Springs kept the hot anions from pairing. So fast a quench leaves more disorder than a real glass has, and the composition may really crystallise or unmix. VASP then calculated the cells in r²SCAN+rVV10 at one k-point, without spin. A cell counts as relaxed if no force is over 0.15 eV/Å. A learned potential proposes how the ions follow a strain or a field, and directions in which it slides are pinned. That can leave one cell's modulus a fifth too high. The moduli are Voigt's averages, an upper bound. Neighbours are counted within 1.32 times the cation's usual distance to its three nearest anions, and their means are over the cations. The mean bond length averages each kind of bond's median. The formation energy is from the elements' crystals and molecules, whose runs had their own cutoff and k-meshes, with no correction. The electrons' responses are plain r²SCAN's. The spectrum is of independent electrons on a finer mesh, with the empty bands raised by HSE06's shift. Tauc's line is fitted where α is 30,000 to 200,000 per cm, and no gap is given where it ends well below the cells' lowest transitions. The index is at 633 nm, from ε∞ in a finite field, with that spectrum's dispersion.", "check_against_measurements": {"summary": "Against measurements on dense films and bulk glasses of oxides and oxynitrides, this method's mean error, and its root-mean-square error in a change, were: density 1% low and 5% (45 cases); Young's modulus 18% low and 21% (29 cases); index 1% high and 3% (34 cases); dielectric constant κ 3% low and 37% (76 cases); Tauc gap 13% low and 23% (31 cases, and 1 with no value). Over amorphous materials of all sorts, they were 1% high and 2% for 50 bond lengths, and 1% high and 13% for 53 coordination numbers. No formation energy or thermal conductivity was compared.", "properties": {"density": {"bar": "met", "least_change_taken_as_resolved": "12%"}, "Young's modulus": {"bar": "missed, with an error in a change of 21% (23% among films), against a bar of 11% and 64% for predicting no change", "least_change_taken_as_resolved": "26%"}, "refractive index": {"bar": "missed, with an error in a change of 4.1% among films, against a bar of 3.5% and 19% for predicting no change", "least_change_taken_as_resolved": "7%"}, "dielectric constant κ": {"bar": "missed, with an error in a change of 37% (45% among films), against a bar of 15% and 90% for predicting no change", "least_change_taken_as_resolved": "57%"}, "Tauc gap": {"bar": "missed, with an error in a change of 23%, against a bar of 9% and 39% for predicting no change", "least_change_taken_as_resolved": "26%"}, "mean bond length": {"bar": "missed, with an error in a change of 2.7% among films, against a bar of 2% and 22% for predicting no change", "least_change_taken_as_resolved": "4%"}, "mean coordination number": {"bar": "missed, with an error in a change of 13% (15% among films), against a bar of 10% and 69% for predicting no change", "least_change_taken_as_resolved": "17%"}}}, "atoms_in_the_cell": {"B": 22, "Ge": 16, "O": 65}, "density_g_per_cm3": 2.602, "youngs_modulus_gpa": 23.253, "mean_coordination": 3.447, "mean_bond_length_angstrom": 1.558, "formation_energy_ev_per_atom": -2.13, "static_dielectric_constant": 3.973, "refractive_index": 1.501, "tauc_gap_ev": 6.363, "bulk_modulus_gpa": 13.566, "shear_modulus_gpa": 9.575, "electronic_dielectric_constant": 2.223, "hse06_gap_between_levels_at_gamma_ev": 6.132, "failures": [], "structure_from_the_learned_potential": {"cubic_cell_side_angstrom": 11.679, "positions_angstrom": {"B": [[2.438, 9.376, 10.61], [10.358, 5.697, 2.77], [7.243, 9.363, 1.825], [5.99, 1.88, 1.372], [4.622, 2.177, 10.177], [9.546, 9.51, 10.744], [9.932, 3.358, 2.74], [10.396, 4.826, 5.986], [1.106, 3.981, 6.287], [10.597, 1.081, 2.941], [6.006, 4.326, 1.789], [6.278, 5.762, 11.414], [5.984, 8.335, 8.103], [2.764, 1.291, 3.28], [4.951, 5.497, 3.769], [9.36, 1.611, 9.138], [9.21, 2.915, 5.132], [6.369, 10.251, 11.324], [0.4, 7.934, 7.251], [2.853, 4.601, 4.512], [3.356, 0.576, 5.457], [2.132, 8.227, 5.46]], "Ge": [[4.696, 7.815, 10.44], [9.421, 0.641, 6.547], [10.522, 9.593, 5.68], [9.022, 7.018, 4.585], [0.656, 8.236, 0.622], [1.443, 6.741, 3.147], [4.564, 9.819, 5.998], [8.112, 7.344, 9.706], [0.223, 1.774, 7.993], [3.411, 1.773, 0.746], [11.031, 7.606, 9.63], [6.047, 8.006, 3.924], [9.914, 10.144, 1.625], [2.548, 0.378, 9.921], [0.793, 0.238, 4.709], [7.148, 1.237, 10.813]], "O": [[11.228, 1.371, 4.147], [9.204, 10.688, 6.011], [0.269, 10.284, 4.955], [1.337, 9.58, 11.39], [2.128, 5.2, 3.522], [5.629, 9.2, 10.892], [11.163, 8.929, 1.707], [9.759, 3.603, 6.184], [8.756, 0.874, 8.139], [6.883, 10.297, 0.906], [9.676, 5.97, 5.84], [7.378, 7.448, 4.929], [3.658, 1.293, 4.319], [3.011, 9.025, 6.131], [8.487, 8.633, 10.875], [0.631, 7.361, 8.472], [9.201, 3.503, 3.901], [10.565, 2.247, 9.009], [3.96, 1.272, 9.384], [5.813, 5.291, 2.736], [9.626, 6.676, 9.158], [11.576, 7.09, 11.205], [4.32, 11.542, 6.114], [2.83, 2.262, 2.296], [3.015, 8.135, 10.68], [4.827, 6.787, 4.217], [2.266, 0.72, 11.628], [1.181, 0.682, 8.92], [7.289, 6.076, 10.541], [4.967, 0.99, 1.096], [2.046, 0.562, 5.914], [5.006, 7.595, 8.736], [11.402, 6.464, 3.177], [6.387, 8.378, 2.25], [2.941, 10.352, 9.8], [2.282, 3.989, 5.598], [2.186, 7.994, 4.121], [10.491, 4.464, 2.173], [8.675, 1.672, 5.352], [10.142, 2.12, 2.199], [5.744, 3.021, 2.09], [9.098, 6.159, 3.062], [9.649, 10.564, 11.619], [5.972, 2.315, 10.052], [1.806, 7.308, 1.54], [1.781, 0.339, 3.227], [9.983, 8.455, 4.519], [6.621, 11.28, 10.451], [8.731, 1.732, 10.325], [10.541, 9.297, 9.836], [5.379, 9.516, 4.487], [7.217, 1.641, 0.844], [8.499, 9.423, 2.367], [3.929, 2.897, 11.161], [1.156, 7.596, 6.18], [1.056, 3.157, 7.386], [7.316, 8.094, 8.348], [0.084, 4.837, 5.945], [11.018, 8.798, 7.16], [4.209, 4.531, 4.385], [6.479, 4.697, 0.564], [11.189, 0.818, 6.683], [5.071, 6.413, 11.408], [10.463, 11.457, 2.597], [5.69, 9.32, 7.221]]}}, "structure_relaxed_by_dft": {"cubic_cell_side_angstrom": 11.59, "positions_angstrom": {"B": [[2.423, 9.328, 10.589], [10.31, 5.604, 2.628], [7.139, 9.294, 1.751], [5.886, 1.854, 1.42], [4.483, 2.262, 10.151], [9.519, 9.384, 10.653], [9.878, 3.28, 2.57], [10.342, 4.803, 5.874], [1.124, 3.994, 6.333], [10.563, 1.02, 2.88], [5.992, 4.278, 1.885], [6.216, 5.673, 11.364], [5.924, 8.225, 8.019], [2.758, 1.38, 3.37], [5.001, 5.477, 3.87], [9.209, 1.641, 9.033], [9.152, 2.874, 4.966], [6.299, 10.166, 11.148], [0.404, 7.797, 7.145], [2.931, 4.57, 4.605], [3.344, 0.702, 5.542], [2.14, 8.218, 5.365]], "Ge": [[4.647, 7.704, 10.322], [9.298, 0.635, 6.446], [10.465, 9.498, 5.61], [9.013, 6.994, 4.4], [0.669, 8.086, 0.61], [1.485, 6.637, 3.138], [4.548, 9.816, 5.96], [8.046, 7.225, 9.632], [0.18, 1.767, 7.945], [3.287, 1.829, 0.811], [10.964, 7.44, 9.521], [6.009, 8.008, 3.878], [9.849, 9.997, 1.623], [2.437, 0.417, 9.903], [0.796, 0.29, 4.781], [7.0, 1.267, 10.721]], "O": [[11.171, 1.383, 4.079], [9.127, 10.575, 5.937], [0.339, 10.222, 5.001], [1.32, 9.503, 11.376], [2.253, 5.154, 3.567], [5.668, 9.059, 10.675], [11.031, 8.713, 1.686], [9.735, 3.555, 6.004], [8.617, 0.892, 8.028], [6.809, 10.229, 0.819], [9.597, 5.921, 5.665], [7.393, 7.467, 4.808], [3.627, 1.472, 4.428], [2.977, 9.06, 6.038], [8.446, 8.521, 10.785], [0.644, 7.195, 8.351], [9.142, 3.45, 3.726], [10.413, 2.276, 8.908], [3.795, 1.379, 9.348], [5.869, 5.254, 2.841], [9.544, 6.523, 9.066], [11.544, 6.931, 11.086], [4.316, 11.535, 6.138], [2.758, 2.347, 2.374], [2.984, 8.075, 10.613], [4.823, 6.779, 4.27], [2.13, 0.786, 0.012], [1.05, 0.615, 8.895], [7.232, 5.969, 10.492], [4.83, 1.001, 1.13], [2.032, 0.671, 6.004], [4.925, 7.469, 8.612], [11.371, 6.256, 3.186], [6.242, 8.342, 2.175], [2.934, 10.326, 9.81], [2.317, 3.984, 5.677], [2.194, 7.976, 4.024], [10.415, 4.389, 1.981], [8.593, 1.642, 5.205], [10.118, 2.023, 2.076], [5.695, 2.979, 2.185], [9.067, 6.147, 2.864], [9.626, 10.444, 11.527], [5.836, 2.38, 10.006], [1.827, 7.142, 1.506], [1.855, 0.347, 3.331], [10.013, 8.414, 4.356], [6.47, 11.236, 10.303], [8.574, 1.768, 10.218], [10.516, 9.145, 9.749], [5.365, 9.533, 4.443], [7.1, 1.608, 0.853], [8.385, 9.329, 2.326], [3.818, 2.971, 11.165], [1.195, 7.537, 6.08], [1.034, 3.166, 7.427], [7.253, 7.964, 8.267], [0.116, 4.858, 5.972], [10.896, 8.623, 7.067], [4.291, 4.51, 4.524], [6.411, 4.638, 0.638], [11.081, 0.83, 6.593], [5.006, 6.325, 11.33], [10.427, 11.282, 2.624], [5.655, 9.249, 7.167]]}}, "run_times": ["melt and quench on the learned potential PET-MAD-S 1.6 (with VASP's single points, to correct its pressure), 6 runs (98 to 103 atoms): 5,451 to 23,167 s each on 4 vCPUs (AMD EPYC).", "r²SCAN+rVV10 relaxation in VASP, 6 runs (98 to 103 atoms): 316 to 10,839 s each on 16 vCPUs (AMD EPYC, Intel Xeon).", "r²SCAN response to a field in VASP, 4 runs (98 to 103 atoms): 1,157 to 2,256 s each on 16 vCPUs (AMD EPYC, Intel Xeon).", "r²SCAN+rVV10 force constants in VASP, 4 runs (98 to 103 atoms): 1,189 to 1,514 s each on 16 vCPUs (AMD EPYC, Intel Xeon).", "r²SCAN+rVV10 elastic constants in VASP, 6 runs (98 to 103 atoms): 1,864 to 4,694 s each on 16 vCPUs (AMD EPYC, Intel Xeon).", "HSE06 levels in VASP, 4 runs (98 to 103 atoms): 196 to 295 s each on 16 vCPUs (AMD EPYC).", "r²SCAN optical spectrum in VASP, 4 runs (98 to 103 atoms): 435 to 1,428 s each on 16 vCPUs (AMD EPYC, Intel Xeon).", "r²SCAN response to a field in VASP (again, by damped steps, as the Born charges had missed their sum rule), 2 runs (98 to 103 atoms): 1,356 to 3,359 s each on 16 vCPUs (AMD EPYC)."]}